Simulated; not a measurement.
{"formula": "TeO2", "space_group": "P4_12_12", "property": "point defect", "of": {"defect": "Ho on Te's site"}, "method": {"name": "HSE06 supercell at one k-point, with the atoms relaxed from where r²SCAN left them after a search in PBEsol, and corrected for its size, with r²SCAN's changes of energy in a larger supercell of 96 atoms, with the 4f electrons of Ho held in the core, as many as Ho³⁺ has", "program": "VASP 6.6.1, with our DFT code for the band gap and the permittivities, and pydefect 0.10.1 for the correction", "known_error": "This sort of defect wasn't checked systematically, but donors' levels deeper than 0.1 eV were 0.3 eV from measured ones on average, and anion vacancies' 0.5 eV; any level at which the 4f shell of Ho gains or loses an electron is missing, and so is any charge that needs one; those tests had no larger supercell and no relaxation in the hybrid."}, "notes": ["Charges from +3 to −1 were calculated, in a supercell of 48 atoms whose images lie 9.7 Å apart. There, at one mean-value k-point, away from Γ, VASP relaxed 20 defect structures with PBEsol, and then, with r²SCAN, the best at each charge that the defect held. A relaxation stops, often at its first step in the second functional, once it is predicted to gain under 4 meV more in the first or 8 meV in the second, and that gain is counted. One that runs out of steps may have up to 50 meV left. The size correction (after Kumagai and Oba) uses a static permittivity of 20 to 24 by axis.", "The 4f electrons of Ho are held in the core, so any band edge, level or trapping that they would bring is left out.", "This Ho has no valence electron left to give once the defect's charge is −1, so at +3 the further holes are on the host's atoms, some of which may have formed a new bond. Only the nearest neighbours are listed, so longer bonds may be left out.", "The remaining notes are on the crystal's structure and ground state.", "The gap in r²SCAN is typically 20 to 30% too narrow, by our tests."], "caution": "Some of these results are doubtful; see the notes after them.", "values": {"host_band_gap_eV": 4.16, "stable_charges": null, "transition_levels": [{"charges": "+3/+2", "above_valence_band_eV": 0.31, "below_conduction_band_eV": 3.85}, {"charges": "+2/-1", "above_valence_band_eV": null, "below_conduction_band_eV": null}]}, "structure": {"cell": {"a": 4.845, "c": 7.704}, "sites": [["Te", "4a", 0.0299, 0.0299, 0], ["O", "8b", 0.1388, 0.262, 0.184]], "relaxed_in": "r²SCAN", "starting_structure": "a measured one from the Crystallography Open Database"}, "ground_state": {"method": "r²SCAN", "program": "our DFT code", "energy_above_hull_meV_per_atom": 0, "magnetic_order": "none"}, "notes_on_the_results": {"notes": ["VASP then relaxed the perfect cell and six of the defect's structures in HSE06, on the same lattice. The perfect cell's atoms moved by up to 0.02 Å, which gained 0.11 eV, and the defect's structures were given the same moves beforehand. The valence-band top is the perfect cell's highest level, moved by r²SCAN's step from its k-point to the true top, and the gap of 4.2 eV is HSE06's by our DFT code. These values leave out spin–orbit coupling, which narrows the ground state's gap by 0.09 eV.", "The study in r²SCAN has these doubts. The closed shell at a charge of +1 came out unstable beside a stable open one, from whose structure it wasn't started. So a lower form or spin of it may have been missed, and its energy and levels aren't settled. The hybrid started only from its structures, so a level beside a charge of +1 isn't settled here either.", "With r²SCAN, VASP also relaxed the states that are stable or nearly so in a larger supercell, of 96 atoms whose images lie 12.4 Å apart, and corrected them likewise. That changed their energies by +0.05 eV at +2, +0.05 eV at +1, −0.04 eV at 0 and −0.05 eV at −1. HSE06 wasn't run in that cell, and its energies at those charges are given the same changes.", "As the Fermi level rises through the gap, the defect's charge seems to go from +3 to +2, then −1. (+3/+2) lies 0.31 eV above the valence-band top and 3.85 eV below the conduction-band bottom. (+2/−1) isn't settled, and came out 0.96 eV above the valence-band top and 3.19 eV below the conduction-band bottom. It takes more than one electron at once (negative U), and there the charge +1 lies 0.60 eV higher and 0 lies 0.44 eV higher.", "Counting from the valence-band top, the study from r²SCAN's energies, in the same gap, has (+2/−1) at 0.88 eV. Not all of that study's levels are settled.", "At a charge of −1, it has 6 O at 2.15 to 2.60 Å, where Te had 4 O at 1.88 to 2.11 Å, and lies 0.3 Å off the site. At a charge of +2, with one unpaired electron and 96% of the atoms' spin on two O, it has 8 O at 2.21 to 2.62 Å, where Te had 4 O at 1.88 to 2.11 Å, and lies 0.9 Å off the site, and 2 O atoms have moved 0.8 Å off their sites. At a charge of +3, it has 6 O at 2.19 to 2.58 Å, where Te had 4 O at 1.88 to 2.11 Å, and lies 1.0 Å off the site, and 2 O atoms have moved 1.1 Å away from the defect's site.", "At a charge of +1 it can rearrange, but the best such structure that was found misses being stable by 0.60 eV where it comes nearest: it has 6 O at 2.15 to 2.62 Å, where Te had 4 O at 1.88 to 2.11 Å, and lies 0.7 Å off the site, and one O atom has moved 1.1 Å off its site.", "The defect's own relaxation in HSE06 gained 0.07 eV at +3, 0.01 eV at +2, 0.02 eV at +1, 0.05 eV at 0 and 0.02 eV at −1.", "The following capture's numbers are only for information, and aren't settled, since one of its two states isn't counted as stable. At a charge of 0 the defect can capture an electron from the conduction-band bottom, which frees 3.63 eV. The atoms then move, by 3.2 amu^½ Å in mass-weighted distance, and give 0.90 eV to phonons, so the emission peaks at 2.73 eV. Of that relaxation, 0.28 eV is the correction for the cell's size, mostly for the ions' polarisation beyond it. The motion and its forces are only those within the cell. By the forces that set off that motion, the phonons' mean energy is 62 meV, and so the Huang–Rhys factor is 14. That makes the band 0.56 eV wide at half its height in the cold, and 0.61 eV at 300 K. The two states' parabolas cross 2.1 eV up, which is the classical barrier to capture without light. Any error in HSE06's gap passes into these energies. This capture is at the level (0/−1), 0.52 eV above the valence-band top and 3.63 eV below the conduction-band bottom. That isn't among the levels above, since the state at a charge of 0 misses being stable by 0.44 eV where it comes nearest. In that state, with one unpaired electron and 73% of the atoms' spin on two O and one Te, it has 6 O at 2.19 to 2.58 Å, where Te had 4 O at 1.88 to 2.11 Å, and lies 0.3 Å off the site.", "HSE06 often makes so wide a gap too narrow, by a few tenths of an eV or, in the widest, by over 2 eV, so levels may lie further from one edge or both than is given, and one just inside the true gap may be missed.", "Another form of this crystal is 1 meV per atom lower, so this one may be unstable to a distortion that this supercell can't hold."]}, "run_times": {"this_property": ["Our DFT code, r²SCAN single point (12 atoms, 75 k-points): 4 s on 4 vCPUs (AMD EPYC).", "Our DFT code, HSE06 single point with band energies (12 atoms, 32 k-points, bands at 2 k-points): 31 s on 16 vCPUs (Intel Xeon).", "Our DFT code, r²SCAN single point with band energies (12 atoms, 108 k-points, bands at 4 k-points): 9 s on 4 vCPUs (Intel Xeon).", "Our DFT code, r²SCAN DFPT Γ-point phonons, permittivity and Born charges with their ground state (12 atoms, 75 k-points, 75-point k-mesh for the density and further k-points of its own for the field's response): 18 s on 16 vCPUs (AMD EPYC).", "pydefect, finite-size charge corrections, 38 runs: 2 to 3 s each on 4 vCPUs, summing to 83 s.", "Its runs, timed or not, include those on the perfect crystal, and the semilocal search for the defect's structures."]}}